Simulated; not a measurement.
{"formula": "BaCuSnSb", "space_group": "Cmcm", "property": "electric field gradients and quadrupole couplings", "method": {"name": "r²SCAN+rVV10", "program": "dft", "known_error": "In our tests on 74 crystals, 83 quadrupole couplings of various elements lay typically 10% from the measured ones, and within 25% four times in five, though small ones can be far off."}, "notes": ["The gradients are for atoms at rest. Vzz is the tensor's principal value of largest size. A coupling is the size of eQVzz/h, for the isotope's tabulated quadrupole moment Q (Stone, IAEA, INDC(NDS)-0833, 2021).", "Spin–orbit coupling is left out, which can move the gradients at and beside Sn and Sb. In our tests it moved some heavy elements' by next to nothing, and Bi's in Bi₂Se₃ by over half."], "caution": "Some of these results are doubtful; see the notes after them.", "structure": {"cell": {"a": 4.776, "b": 18.797, "c": 4.811}, "sites": [["Ba", "4c", 0, 0.1043, 0.25], ["Cu", "4c", 0, 0.3174, 0.25], ["Sn", "4c", 0, 0.7497, 0.25], ["Sb", "4c", 0, 0.4564, 0.25]], "relaxed_in": "r²SCAN+rVV10", "starting_structure": "a calculated one, made by putting other elements into a structure from the Materials Project or the Crystallography Open Database and relaxing it with the learned potential PET-OMat"}, "values": {"sites": {"Ba": {"Vzz_1e21_V_per_m2": 2.13, "asymmetry": 0.12, "isotope": "137Ba", "quadrupole_coupling_size_MHz": 12.1, "highest_NQR_line_MHz": 6.08}, "Cu": {"Vzz_1e21_V_per_m2": -0.96, "asymmetry": 0.06, "Vzz_axis": "along a", "isotope": "63Cu", "quadrupole_coupling_size_MHz": 5.08, "highest_NQR_line_MHz": 2.54}, "Sn": {"Vzz_1e21_V_per_m2": -18.3, "asymmetry": 0.0}, "Sb": {"Vzz_1e21_V_per_m2": 33.8, "asymmetry": 0.96, "isotope": "121Sb", "quadrupole_coupling_size_MHz": 444, "highest_NQR_line_MHz": 118}}}, "ground_state": {"method": "r²SCAN+rVV10", "program": "dft", "energy_above_hull_meV_per_atom": 31, "magnetic_order": "none"}, "notes_on_the_results": {"notes": ["At Cu, a coarser mesh of k-points changes the gradient by 5%.", "By Löwdin's projections, Cu's d orbitals hold 9.74 electrons, and dxy + dx²−y² − (dxz + dyz)/2 − dz² is −0.01, with z along the axis of Vzz. These counts move charge from anions to cations, so they compare only between sites with like neighbours, and to about 0.03 electron. A positive imbalance makes Vzz more positive, but uneven p orbitals, which aren't counted, often outweigh it.", "At Ba, Sn and Sb, a coarser mesh of k-points may change the gradient by up to a quarter, or by 0.04 × 10²¹ V/m² where it is small.", "Where the asymmetry is near 1, Vzz's sign and axis say little."]}, "run_times": {"this_property": ["r²SCAN+rVV10 single point with electric field gradients, 2 runs (8 atoms): 18 s (1,080 k-points) and 32 s (1,944 k-points) on 16 vCPUs (AMD EPYC).", "r²SCAN+rVV10 single point (8 atoms, 448 k-points): 53 s on 16 vCPUs (AMD EPYC).", "Together these used 27 vCPU-minutes."]}}